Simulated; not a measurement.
{"material": "amorphous SiO₂/largely crystalline HfO₂ with an oxide layer of 75% Ti and 25% Hg", "family": "dipole layers between amorphous silica and largely crystalline hafnia", "design": {"dopant": "Ti", "codopant": "Hg", "share": 25}, "added_cations_1e14_per_cm2": {"Hg": 1.81, "Ti": 5.44}, "method": "Learned potentials made this structure. NEP89 quenched the two films, and PET-MAD relaxed them, and then, with every mass set to 25 u, melted the middle of the stack at 5000 K, held it at 3200 K for 4.5 ps, cooled it to 1400 K in 9 ps and then to 100 K, and relaxed it. r²SCAN at 500 eV (PAW, Γ point, dipole correction) then relaxed it for up to 12 steps, towards 0.12 eV/Å. Atoms tagged 0 stayed where the potentials put them, and those tagged 2 moved as one body. The undoped stacks' and crystalline oxides' values were calculated beforehand in the DFT code, with the same PAW files. A threshold shift is the vacuum step of a blank, which is the same stack with a layer of HfO₂, less this stack's.", "check_against_measurements": "This method missed its check: for six elements, differences between mean shifts were 0.32 V off, where 0.25 was allowed and predicting no change gives 0.44. That supports a large change's direction, and not its size. The other quantities are unchecked. No measured shift was compared for Hg. Measured with Ti alone, in other stacks: about +0.25 V for 1 nm of its oxide (Maeng et al., Applied Physics Letters 96, 082905, 2010).", "limits": "There is no silicon channel, gate metal or fixed charge, and the layer was put at the interface by hand. The potentials have no explicit long-range electrostatics. PET-MAD's energies favour large dipoles more than r²SCAN's do, so it probably exaggerates differences between layers. The slab's free faces can set its gap. The melt's height is fixed by an assumed volume for each oxide, which the added thickness mostly repeats.", "note": "This is one small glass. Its step scatters from glass to glass by 0.6 to 1.2 V, depending on the layer, so only the mean of many is a prediction. A state's shares are as the DFT code divides it among the atoms, and another division would give other shares.", "zero_of_the_shifts": "The blank only adds HfO₂ to HfO₂, which should shift nothing, yet its vacuum step lies 0.26 ± 0.05 V from that of the stack with no layer, for an unknown cause. So the zero of these shifts is unsure by about that much, and those from the blank were mostly more negative than the measured ones.", "threshold_shift_of_all_cells_V": {"mean": -0.39, "standard_error": 0.068, "cells": 112, "mean_from_the_stack_with_no_layer": -0.12}, "r2SCAN": {"vacuum_step_hafnia_less_silica_eV": -0.952, "slab_gap_eV": 2.828, "highest_filled_state_shares": {"O": 0.95, "Si": 0.0, "Hf": 0.05, "Ti": 0.0, "Hg": 0.0}, "lowest_empty_state_shares": {"O": 0.4, "Si": 0.02, "Hf": 0.03, "Ti": 0.18, "Hg": 0.37}, "threshold_shift_V": -0.43, "largest_force_left_eV_per_angstrom": 0.088, "dopants": {"Hg": {"effective_coordination_number": 2.51, "oxygen_bond_angstrom": 2.096, "share_of_its_oxygens_on_Si": 0.6, "share_of_its_oxygens_on_Hf": 0.4}, "Ti": {"effective_coordination_number": 4.35, "oxygen_bond_angstrom": 1.885, "share_of_its_oxygens_on_Si": 0.32, "share_of_its_oxygens_on_Hf": 0.68}}, "Si_O_Si_bridges": 41, "oxygens_on_one_Si": 14, "O_O_bonds": 0}, "structure_from_the_learned_potentials": {"cell_angstrom": [10.5, 10.5, 29.0], "elements": "O O O O O O O O Si O Si O O O Si O Si O O Si O Si O O Si Si Si O O O Si O O O Si O Si O O O Si O O O O O O O O Si Si Si Si O Si O O O O Si O O Si O Si O Si O O O Si Si Hf O O Hf Hf O O O O Hf O O O O O Hf O Hf O O O O Hf O O Hf O Hf O Hf O O O O O O Hf O O O O Hf Hf Hf O Hf O O Hf O O O Hf O Hf O O O Hf Hf O O Hf O Hf O O O Hf O Hf O O O O O Ti O Ti O Hg Ti O O Ti O Ti Hg Ti O O O O O", "tags": "0010101011011011001010000001111001010101011010001010001011110011101010112121222212122121111211212112121222112222121121221121221221221121111212111111111111111111111111", "positions_angstrom": [[5.346, 7.885, 5.558], [6.791, 5.822, 5.959], [7.415, 9.806, 10.479], [0.037, 2.566, 6.774], [5.373, 6.047, 11.514], [3.437, 4.273, 8.193], [7.286, 0.401, 13.036], [1.665, 0.792, 5.806], [4.23, 6.367, 12.633], [7.82, 1.605, 10.567], [1.586, 2.216, 6.568], [7.203, 5.06, 9.879], [1.714, 9.378, 10.67], [2.336, 8.826, 7.304], [8.237, 0.356, 9.495], [1.721, 3.579, 9.95], [7.77, 0.373, 6.406], [4.191, 5.452, 5.934], [5.341, 0.695, 11.351], [1.474, 7.513, 7.781], [6.503, 8.985, 14.769], [8.383, 5.905, 6.228], [7.542, 0.557, 8.002], [5.347, 9.317, 7.754], [9.937, 8.491, 6.018], [5.214, 8.133, 8.869], [2.143, 9.734, 5.943], [5.63, 3.164, 12.262], [4.916, 7.267, 13.817], [4.002, 8.512, 9.823], [0.096, 9.664, 10.909], [5.153, 6.782, 7.954], [8.458, 3.424, 8.093], [3.495, 2.123, 12.7], [2.932, 2.97, 9.008], [5.096, 7.526, 16.495], [5.375, 6.476, 6.356], [10.029, 7.183, 13.937], [8.534, 5.994, 7.853], [3.046, 7.23, 11.847], [9.028, 3.075, 6.595], [7.944, 6.515, 11.839], [9.814, 4.67, 9.899], [8.937, 9.77, 6.107], [3.794, 4.982, 13.305], [9.098, 7.178, 5.481], [3.725, 9.862, 5.502], [1.899, 6.135, 7.001], [9.805, 10.375, 9.606], [8.52, 4.809, 8.963], [6.748, 6.39, 10.744], [2.922, 4.879, 6.762], [5.168, 9.394, 6.126], [10.449, 7.977, 7.472], [10.076, 9.35, 15.638], [0.84, 8.941, 5.239], [6.472, 7.664, 9.799], [0.229, 3.13, 12.007], [0.043, 0.163, 12.173], [4.623, 2.136, 11.512], [6.382, 10.398, 5.693], [2.355, 1.893, 7.954], [2.617, 8.03, 10.486], [4.053, 2.436, 10.023], [7.496, 10.214, 14.488], [8.192, 1.866, 5.898], [5.899, 7.525, 15.074], [2.261, 3.598, 5.97], [1.8, 7.182, 9.344], [8.988, 4.465, 5.743], [0.564, 4.252, 10.853], [6.937, 0.5, 11.476], [3.876, 2.48, 23.336], [1.448, 1.161, 19.76], [2.587, 4.233, 23.706], [2.358, 4.995, 16.194], [1.21, 4.232, 22.236], [0.088, 9.482, 21.94], [7.868, 5.975, 21.746], [7.862, 9.477, 21.745], [8.969, 3.942, 19.447], [3.872, 9.48, 23.337], [8.379, 4.241, 16.237], [5.341, 5.981, 21.938], [5.026, 7.73, 23.757], [6.579, 4.215, 20.143], [2.614, 9.48, 21.753], [8.759, 2.171, 16.307], [1.296, 4.27, 20.093], [6.373, 4.55, 16.497], [6.38, 9.401, 18.112], [7.832, 7.729, 23.698], [6.534, 0.759, 20.144], [4.007, 9.993, 16.387], [1.209, 7.733, 22.238], [6.949, 7.667, 19.971], [2.581, 0.73, 23.708], [2.538, 8.721, 16.262], [1.31, 7.522, 20.14], [3.878, 5.98, 23.334], [6.285, 3.821, 14.607], [6.461, 4.232, 22.231], [9.792, 0.142, 16.638], [10.273, 7.733, 23.761], [5.028, 4.231, 23.759], [2.584, 7.733, 23.709], [7.216, 0.812, 15.679], [4.505, 2.009, 15.35], [9.121, 9.48, 23.329], [2.618, 5.984, 21.753], [0.09, 2.482, 21.94], [5.337, 9.482, 21.941], [4.141, 7.293, 19.152], [9.123, 2.481, 23.33], [7.708, 9.65, 19.622], [2.844, 2.715, 19.407], [5.024, 0.731, 23.76], [5.178, 0.96, 16.852], [7.831, 0.733, 23.694], [10.271, 0.731, 23.758], [9.242, 6.142, 15.468], [6.869, 2.651, 17.568], [7.834, 4.234, 23.707], [6.652, 5.96, 18.031], [6.454, 0.732, 22.228], [7.864, 2.489, 21.746], [0.122, 0.371, 18.528], [0.093, 5.983, 21.945], [10.275, 4.23, 23.76], [4.235, 1.716, 18.409], [1.207, 0.732, 22.236], [9.122, 5.979, 23.332], [9.626, 6.236, 18.711], [7.087, 6.395, 15.337], [6.457, 7.732, 22.228], [4.366, 4.546, 16.032], [0.201, 4.348, 18.374], [2.51, 6.874, 15.655], [8.856, 0.892, 19.344], [2.616, 2.478, 21.754], [7.885, 5.727, 19.662], [5.338, 2.482, 21.94], [7.511, 2.491, 19.597], [10.152, 2.396, 17.705], [0.223, 5.114, 16.329], [9.989, 8.204, 11.235], [9.766, 2.315, 14.624], [9.269, 4.874, 13.617], [0.402, 7.666, 18.649], [1.407, 9.139, 17.87], [0.181, 3.609, 13.794], [8.988, 9.629, 14.478], [7.576, 3.934, 12.664], [4.548, 3.46, 14.204], [3.821, 4.534, 19.617], [0.725, 5.603, 11.747], [5.654, 7.645, 18.282], [9.648, 9.036, 19.132], [2.857, 5.995, 19.734], [1.788, 1.044, 12.537], [9.779, 6.712, 12.252], [9.783, 7.921, 16.432], [1.757, 6.075, 18.144], [2.04, 3.5, 17.714], [1.111, 9.465, 15.125], [1.775, 3.837, 14.607]]}, "structure_after_r2SCAN": {"cell_angstrom": [10.5, 10.5, 29.0], "elements": "O O O O O O O O Si O Si O O O Si O Si O O Si O Si O O Si Si Si O O O Si O O O Si O Si O O O Si O O O O O O O O Si Si Si Si O Si O O O O Si O O Si O Si O Si O O O Si Si Hf O O Hf Hf O O O O Hf O O O O O Hf O Hf O O O O Hf O O Hf O Hf O Hf O O O O O O Hf O O O O Hf Hf Hf O Hf O O Hf O O O Hf O Hf O O O Hf Hf O O Hf O Hf O O O Hf O Hf O O O O O Ti O Ti O Hg Ti O O Ti O Ti Hg Ti O O O O O", "tags": "0010101011011011001010000001111001010101011010001010001011110011101010112121222212122121111211212112121222112222121121221121221221221121111212111111111111111111111111", "positions_angstrom": [[5.346, 7.885, 5.558], [6.791, 5.822, 5.959], [7.457, 9.898, 10.553], [0.037, 2.566, 6.774], [5.264, 6.119, 11.34], [3.437, 4.273, 8.193], [7.224, 0.806, 12.981], [1.665, 0.792, 5.806], [4.119, 6.452, 12.463], [7.726, 1.721, 10.447], [1.586, 2.216, 6.568], [7.2, 5.089, 9.869], [1.683, 9.482, 10.533], [2.336, 8.826, 7.304], [8.219, 0.423, 9.488], [1.724, 3.576, 9.973], [7.77, 0.373, 6.406], [4.191, 5.452, 5.934], [5.277, 0.703, 11.328], [1.474, 7.513, 7.781], [6.192, 9.316, 14.475], [8.383, 5.905, 6.228], [7.542, 0.557, 8.002], [5.347, 9.317, 7.754], [9.937, 8.491, 6.018], [5.214, 8.133, 8.869], [2.143, 9.734, 5.943], [5.525, 3.202, 12.217], [4.802, 7.404, 13.58], [3.991, 8.527, 9.797], [0.063, 9.705, 10.807], [5.153, 6.782, 7.954], [8.458, 3.424, 8.093], [3.37, 2.183, 12.606], [2.932, 2.97, 9.008], [4.811, 7.893, 16.206], [5.375, 6.476, 6.356], [9.898, 7.416, 13.745], [8.534, 5.994, 7.853], [2.906, 7.316, 11.774], [9.028, 3.075, 6.595], [7.856, 6.65, 11.781], [9.829, 4.722, 9.874], [8.937, 9.77, 6.107], [3.655, 5.081, 13.126], [9.098, 7.178, 5.481], [3.725, 9.862, 5.502], [1.899, 6.135, 7.001], [9.789, 10.48, 9.541], [8.52, 4.809, 8.963], [6.702, 6.444, 10.678], [2.922, 4.879, 6.762], [5.168, 9.394, 6.126], [10.449, 7.977, 7.472], [9.889, 9.657, 15.434], [0.84, 8.941, 5.239], [6.516, 7.745, 9.744], [0.109, 3.145, 11.97], [-0.029, 0.135, 12.119], [4.549, 2.14, 11.483], [6.382, 10.398, 5.693], [2.355, 1.893, 7.954], [2.566, 8.116, 10.415], [4.07, 2.424, 9.969], [7.275, 10.496, 14.38], [8.192, 1.866, 5.898], [5.688, 7.829, 14.836], [2.261, 3.598, 5.97], [1.77, 7.193, 9.333], [8.988, 4.465, 5.743], [0.548, 4.258, 10.851], [6.888, 0.652, 11.425], [3.403, 2.938, 23.042], [1.025, 1.563, 19.55], [2.114, 4.691, 23.412], [2.131, 5.26, 15.959], [0.737, 4.69, 21.942], [-0.385, 9.94, 21.645], [7.395, 6.433, 21.451], [7.389, 9.935, 21.45], [8.572, 4.358, 19.182], [3.399, 9.938, 23.042], [8.14, 4.592, 16.161], [4.868, 6.439, 21.644], [4.553, 8.188, 23.463], [6.168, 4.653, 19.844], [2.141, 9.938, 21.459], [8.436, 2.506, 16.122], [0.849, 4.732, 19.801], [6.09, 4.869, 16.331], [5.924, 9.859, 17.838], [7.359, 8.187, 23.403], [6.108, 1.199, 19.853], [3.619, 10.3, 16.311], [0.736, 8.191, 21.943], [6.489, 8.105, 19.674], [2.108, 1.188, 23.413], [2.253, 8.944, 16.154], [0.824, 7.898, 19.851], [3.405, 6.438, 23.04], [6.125, 4.027, 14.504], [5.988, 4.69, 21.937], [9.593, 0.486, 16.37], [9.8, 8.191, 23.467], [4.555, 4.689, 23.464], [2.111, 8.191, 23.415], [6.993, 1.045, 15.599], [4.316, 2.179, 15.207], [8.648, 9.938, 23.034], [2.145, 6.442, 21.458], [-0.383, 2.94, 21.646], [4.864, 9.94, 21.647], [3.648, 7.714, 18.752], [8.65, 2.939, 23.035], [7.272, 10.087, 19.345], [2.453, 3.11, 19.195], [4.551, 1.189, 23.466], [4.867, 1.187, 16.817], [7.358, 1.191, 23.399], [9.798, 1.189, 23.463], [9.002, 6.433, 15.255], [6.491, 3.012, 17.34], [7.361, 4.691, 23.412], [6.232, 6.372, 17.796], [5.981, 1.19, 21.934], [7.392, 2.947, 21.451], [-0.246, 0.729, 18.293], [-0.38, 6.441, 21.65], [9.802, 4.688, 23.465], [3.846, 2.086, 18.24], [0.734, 1.19, 21.941], [8.649, 6.437, 23.037], [9.173, 6.598, 18.3], [6.883, 6.739, 15.165], [5.984, 8.19, 21.933], [4.127, 4.755, 15.84], [-0.204, 4.718, 18.052], [2.308, 7.127, 15.414], [8.415, 1.286, 18.97], [2.143, 2.936, 21.46], [7.482, 6.144, 19.383], [4.865, 2.94, 21.646], [7.127, 2.92, 19.343], [9.85, 2.737, 17.488], [0.001, 5.349, 15.956], [9.99, 8.211, 11.019], [9.481, 2.624, 14.479], [9.072, 5.099, 13.476], [-0.07, 8.055, 18.332], [1.021, 9.511, 17.666], [0.025, 3.853, 13.693], [8.714, 9.786, 14.345], [7.441, 4.034, 12.592], [4.385, 3.583, 14.074], [3.38, 4.958, 19.392], [0.672, 5.582, 11.797], [5.231, 8.041, 18.02], [9.187, 9.412, 18.85], [2.363, 6.392, 19.45], [1.67, 1.095, 12.5], [9.708, 6.786, 12.124], [9.628, 8.218, 16.238], [1.33, 6.465, 17.84], [1.689, 3.873, 17.5], [0.923, 9.732, 14.921], [1.649, 3.971, 14.448]]}, "run_times": ["melt and quench of 2 cells with the learned potential PET-MAD, 64 runs (166 atoms): 3,304 to 5,383 s each on 4 vCPUs (AMD EPYC, Intel Xeon).", "r²SCAN relaxation, 123 runs (166 atoms): 114 to 1,283 s each on 16 vCPUs (AMD EPYC, Intel Xeon).", "HSE06 single point, 4 runs (166 atoms): 434 to 530 s each on 16 vCPUs (AMD EPYC)."]}